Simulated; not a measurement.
{"formula": "MgTi2Co2Ir2Al", "space_group": "P-4m2", "property": "magnetic moments under pressure", "method": {"name": "r²SCAN, from cells of slightly less and more volume with the shape and atoms relaxed, at 0 K", "program": "dft", "known_error": "In our tests of r²SCAN on three strongly magnetic metals, the net moment's fall with pressure was within 12% of the measured one in two of them, but three times too small in YFe₂, and in 29 crystals whose d ln m/d ln V was 1 or more, another meta-GGA found no magnetic order in half, and typically differed by a factor of two in the rest."}, "notes": ["The values leave out spin–orbit coupling.", "The remaining notes are on the crystal's structure and ground state.", "r²SCAN puts the magnetic metals Cr, Fe and Co too low in energy beside many of their compounds, so one that has been made can seem unstable, most of all where that element is among its competing phases.", "r²SCAN can give a metal moments that are too large, or that the real one lacks, and can choose the wrong order."], "values": {"log_moment_slope_with_log_volume": 1.95, "hydrostatic_bulk_modulus_GPa": 184}, "structure": {"cell": {"a": 4.263, "c": 6.03}, "sites": [["Mg", "1a", 0, 0, 0], ["Ti", "1b", 0.5, 0.5, 0], ["Ti", "1d", 0, 0, 0.5], ["Co", "2g", 0, 0.5, 0.2555], ["Ir", "2g", 0, 0.5, 0.7438], ["Al", "1c", 0.5, 0.5, 0.5]], "relaxed_in": "r²SCAN", "starting_structure": "a calculated one from the Open Quantum Materials Database"}, "ground_state": {"method": "r²SCAN", "program": "dft", "energy_above_hull_meV_per_atom": 17, "magnetic_order": "antiferromagnetic"}, "notes_on_the_results": {"notes": ["With 2% less and more volume (steps of 0.02 in ln V), and the shape and atoms relaxed, in the same magnetic order, the pressure changes by +3.84 and −3.51 GPa, which is a bulk modulus of 184 GPa. Each 1% of volume changes a by 0.33% and c by 0.35%.", "The integral of the spin density's size, which is 0.44 μB per atom, changes by −3.93% when squeezed and by +3.89% when stretched, so d ln m/d ln V is 1.95."]}, "run_times": {"this_property": ["r²SCAN relaxation in a fixed cell, 8 runs (16 atoms, 392 k-points, spin-polarised): from 47 s (1 step) to 93 s (4 steps) on 16 vCPUs, summing to 9.1 min."]}}